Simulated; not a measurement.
{"formula": "Sn2(PO4)2(SO4)", "space_group": "Cc", "property": "band gap under pressure", "method": {"name": "r²SCAN, from cells of slightly less and more volume with the shape and atoms relaxed, at 0 K", "program": "dft", "known_error": "In our tests of r²SCAN on nine mostly stiff crystals without moments, the gap's dE/d ln V was on average 1.0 eV from the measured one and its dE/dP 7 meV per GPa, though a soft crystal's error per GPa can be many times that."}, "notes": ["The slopes leave out spin–orbit coupling, which can change them.", "The remaining notes are on the crystal's structure and ground state.", "The gap in r²SCAN is typically 20 to 30% too narrow, by our tests."], "caution": "Some of these results are doubtful; see the notes after them.", "structure": {"cell": {"a": 14.86, "b": 8.634, "c": 8.947, "beta": 124.51}, "sites": [["Sn", "4a", 0, 0.241, 0], ["Sn", "4a", 0.2233, 0.2502, 0.6277], ["P", "4a", 0.1124, 0.0288, 0.814], ["P", "4a", 0.2564, 0.4072, 0.3255], ["S", "4a", 0.4624, 0.0892, 0.7977], ["O", "4a", 0.0638, 0.1364, 0.8843], ["O", "4a", 0.0187, 0.073, 0.1674], ["O", "4a", 0.0682, 0.347, 0.4408], ["O", "4a", 0.145, 0.344, 0.1747], ["O", "4a", 0.2026, 0.073, 0.4658], ["O", "4a", 0.1619, 0.1215, 0.7336], ["O", "4a", 0.279, 0.3818, 0.5137], ["O", "4a", 0.2587, 0.4166, 0.8063], ["O", "4a", 0.3455, 0.3271, 0.3159], ["O", "4a", 0.3793, 0.1628, 0.8155], ["O", "4a", 0.4602, 0.0797, 0.3162], ["O", "4a", 0.4387, 0.1157, 0.6158]], "relaxed_in": "r²SCAN", "starting_structure": "a calculated one from the Materials Project"}, "values": {"gap_slope_with_pressure_meV_per_GPa": 160, "gap_slope_with_log_volume_eV": -8.11, "least_direct_gap_slope_with_log_volume_eV": -8.11, "hydrostatic_bulk_modulus_GPa": 50.7}, "ground_state": {"method": "r²SCAN", "program": "dft", "energy_above_hull_meV_per_atom": 0, "band_gap_eV": 4.1, "band_gap_with_spin_orbit_eV": 4.1, "magnetic_order": "none"}, "notes_on_the_results": {"notes": ["With 2% less and more volume (steps of 0.02 in ln V), and the shape and atoms relaxed, the pressure changes by +1.05 and −0.98 GPa, which is a bulk modulus of 50.7 GPa. Each 1% of volume changes a by 0.21%, b by 0.06% and c by 0.48%, and the angles too.", "The r²SCAN gap changes by +154 meV when squeezed and by −170 meV when stretched, so dE/d ln V is −8.11 eV and dE/dP is 160.1 meV per GPa.", "The gap stays direct, so the least direct gap has nearly the same slope.", "A small strain leads to a lower energy, so the structure may be unstable, and these results are for it with its symmetry kept.", "The remaining notes are on the crystal's structure and ground state.", "The crystal's relaxation moved far from the starting structure."]}, "run_times": {"this_property": ["r²SCAN relaxation in a fixed cell, 9 runs (34 atoms, 96 k-points): from 48 s (2 steps) to 2.0 min (6 steps) on 16 vCPUs (AMD EPYC), summing to 10 min.", "r²SCAN single point with band energies, 3 runs (34 atoms, 24 k-points): from 13 s (bands at 34 k-points) to 26 s (bands at 32 k-points) on 16 vCPUs (AMD EPYC), summing to 61 s.", "Together these used 3.0 vCPU-hours."]}}